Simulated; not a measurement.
{"formula": "Mg5Pt3", "space_group": "I4/mcm", "property": "optical response and colour of a metal", "method": {"name": "r²SCAN", "program": "dft", "known_error": "In our tests on 21 metals, its reflectance near 633 nm missed the measured one by 4 percentage points in the median, but by 19 to 28 in copper, TiN and AuAl₂, and in an earlier test by 38 in VN."}, "notes": ["The spectrum is that of independent particles, without local fields or spin–orbit coupling. The free electrons' damping isn't calculated, but taken as 0.1 eV. The transitions between bands are smeared by 0.1 eV, and their lifetimes, which would smooth peaks and dips, are left out.", "A reflectance is a flat surface's at normal incidence, and the colour is that of its mirror reflection in daylight. They and ε are means over polarisations. The film is free-standing and has that mean ε, and the sunlight is AM1.5G. The sphere is far smaller than the wavelength, and a value for a range is a mean over photon energy.", "The lowest plasmon is taken as the first energy at which ε₁ rises through zero with an ε₂ under 2, or under 5 if that zero is sharp. The strongest peak of energy loss can lie far higher. Over 8 eV ε₁ often grazes zero, so the plasmon can be many eV wide, and another zero could have counted. Its energy hasn't been tested against measurement."], "structure": {"cell": {"a": 10.234, "c": 5.314}, "sites": [["Mg", "4b", 0, 0.5, 0.25], ["Mg", "16k", 0.0784, 0.2173, 0], ["Pt", "4a", 0, 0, 0.25], ["Pt", "8h", 0.1615, 0.6615, 0]], "relaxed_in": "r²SCAN", "starting_structure": "a guess, made by putting other elements into another crystal's structure, and relaxing or resizing it with learned potentials"}, "values": {"unscreened_plasma_energy_of_free_electrons_eV": 4.96, "least_unscreened_plasma_energy_over_polarisations_eV": 4.82, "polarisation_of_plasmon_and_onset": "none, as they are those of the mean ε", "lowest_plasmon_eV": 8.83, "interband_onset_eV": null, "reflectance_percent": {"450 nm": 54, "550 nm": 55, "633 nm": 64, "650 nm": 67}, "permittivity_at_633_nm": {"ε1": -8.3, "ε2": 9.7}, "interband_ε2": {"0.5 eV": 104, "0.75 eV": 58, "1 eV": 33, "1.25 eV": 23, "1.5 eV": 16, "2 eV": 9.5, "3 eV": 9.8, "5 eV": 4.5}, "plasmonic_quality_−ε1/ε2_at_633_nm": 0.86, "colour_CIELAB": {"L*": 80, "a*": 4, "b*": 1, "C*": 4}, "sunlight_absorbed_by_an_opaque_piece_percent": 30, "daylight_through_a_10_nm_film_percent": 35, "width_of_hyperbolic_range_eV": 0.0, "absorption_of_a_small_sphere_in_water_um2_per_um3": {"400 to 700 nm": 23, "700 to 1350 nm": 3.7}, "mean_interband_ε2_from_800_to_2500_nm": 42}, "ground_state": {"method": "r²SCAN", "program": "dft", "energy_above_hull_meV_per_atom": 47, "magnetic_order": "none"}, "notes_on_the_results": {"notes": ["The free electrons' plasma energy is 4.96 eV (4.8 across c and 5.2 along c). With the transitions between bands, the lowest plasmon lies at 8.83 eV, where the mean ε₁ rises through zero and ε₂, with the free electrons' part, is 1.6.", "The mean ε₂ of the transitions between bands is already over 1 at 0.3 eV, the lowest energy that is looked at, so no onset is given. A clear window, in which it stays under 1 just above the plasmon, is looked for only where the plasmon lies under 5 eV.", "At 633 nm, depending on the polarisation, it reflects 67% across c and 58% along c, a contrast of 8 points by the unrounded values.", "The absorption of a small sphere of it in water has no strong, clear peak between 0.5 and 5 eV, but rises to 115 μm² per μm³ by 5 eV. The sphere's plasmon needs ε₁ near −3.5 and a small ε₂.", "The remaining notes are on the crystal's structure and ground state.", "Another structure of this formula, one from Alexandria in space group C2/m, lies 5 meV per atom below the crystal."]}, "run_times": {"this_property": ["r²SCAN single point with independent-particle optics (16 atoms, 256 k-points, 128-point k-mesh for the optics, 218 bands, k·p interpolation between the k-points): 4.9 min on 4 vCPUs (Intel Xeon)."]}}